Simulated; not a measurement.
{"formula": "Y7ScO12", "space_group": "C2/c", "property": "a calculation that gave no result", "of": {"calculation": "a search for hops in a learned potential", "settings": {"ion": "O", "by": "interstitial"}}, "method": {"name": "a search for hops in a learned potential, for the crystal as relaxed in r²SCAN", "program": "UPET 0.3.1, and the DFT code"}, "notes": ["The remaining notes are on the crystal's structure and ground state.", "The gap in r²SCAN is typically 20 to 30% too narrow, by our tests."], "structure": {"cell": {"a": 14.833, "b": 10.518, "c": 10.51, "beta": 134.84}, "sites": [["Y", "4a", 0, 0, 0], ["Y", "4e", 0, 0.2203, 0.25], ["Y", "4e", 0, 0.7117, 0.25], ["Y", "8f", 0.216, 0.2514, 0.7176], ["Y", "8f", 0.2461, 0.4981, 0.5302], ["Sc", "4b", 0, 0.5, 0], ["O", "8f", 0.0903, 0.3738, 0.4571], ["O", "8f", 0.1003, 0.1314, 0.7436], ["O", "8f", 0.1262, 0.364, 0.0338], ["O", "8f", 0.1314, 0.1403, 0.2296], ["O", "8f", 0.1356, 0.41, 0.7628], ["O", "8f", 0.1408, 0.1008, 0.5104]], "relaxed_in": "r²SCAN", "starting_structure": "an ordered model of a disordered alloy, made by putting other elements into a structure from the Materials Project or the Crystallography Open Database and relaxing it with the learned potential PET-OMat"}, "ground_state": {"method": "r²SCAN", "program": "dft", "energy_above_hull_meV_per_atom": 14, "magnetic_order": "none"}, "notes_on_the_results": {"notes": ["No barrier is given for interstitial O, since the search in the learned potential failed to reach the saddle of a hop that may decide the barrier, and a second search, in PET-OMat, gave no sound path either. So DFT had no sound path to calculate. The search ran in the learned potential PET-MAD, in a supercell of 80 atoms that repeats every 10.5 Å, with the crystal's lattice held. The interstitial and its saddles were then relaxed again in a cell of 320 atoms (18.2 Å), whose energies are given. The potential has no notion of charge. The interstitial can rest in several forms. Form A is at (0.14, 0.14, 0.00), with 4 Y at 2.21 to 2.24 Å and 6 O at 2.58 to 2.70 Å. Form B, which is 0.78 eV higher, is at (0.25, 0.25, 0.00), with 6 Y at 2.43 to 2.60 Å and 6 O at 2.55 to 2.69 Å. Form C, which is 1.87 eV higher, is a pair of O atoms 1.46 Å apart that share one O3 site. Form D, which is 1.90 eV higher, is at (0.40, 0.02, 0.25), with 1 Sc at 2.11 Å and 1 O at 1.46 Å. Form E, which is 0.61 eV higher, is at (0.36, 0.13, 0.73), with 1 Sc at 2.09 Å and 3 Y at 2.23 Å. Form F, which is 2.03 eV higher, is at (0.33, 0.32, 0.09), with 1 O at 1.46 Å. Form G is 2.03 eV higher and H is 2.07 eV higher. Energies are counted from the interstitial's lowest form. The interstitial's lowest hops are one from form F to form G, of 0.77 Å, with its saddle at 0.75 eV in the smaller cell; one from form C to form D, in which 3 atoms move together, by 3.23, 0.82 and 0.80 Å, at 1.49 eV in the smaller cell; one from form E to form B, in which 2 atoms move together, by 2.39 and 2.36 Å, at 1.60 eV; one from form B to form C, in which 3 atoms move, but not in step, by 2.62, 2.39 and 0.78 Å, at 1.87 eV in the smaller cell; one from form B to form F, of 1.09 Å, at 2.03 eV in the smaller cell. A saddle that is given only for the smaller cell couldn't be followed into the larger. Of 80 candidate hops, 8 were followed to a saddle. As the potential relaxes them, without DFT, the hops that it followed to a saddle cross the crystal along [101] at 2.03 eV, which is at best an upper limit. That figure doesn't count as a value. Halfway along, and roughly relaxed by the potential in the smaller cell, 4 hops whose saddles weren't reached lie at 0.64 eV, 0.82 eV, 0.93 eV and 0.96 eV. The search broke down there, so that is no result. Their bands had their highest images at 19.91 eV, 10.33 eV, 11.79 eV and 10.83 eV when given up, which is no result either. The search was then repeated with PET-OMat as the potential. As the potential relaxes them, without DFT, the hops that it followed to a saddle cross the crystal along [101] at 1.11 eV, which is at best an upper limit. That figure doesn't count as a value. Halfway along, and roughly relaxed by the potential in the smaller cell, 3 hops whose saddles weren't reached lie at 0.59 eV, 0.85 eV and 1.21 eV. The search broke down there, so that is no result. Their bands had their highest images at 11.22 eV, 6.80 eV and 1.53 eV when given up, which is no result either. Every barrier, place, length and energy here, but the perfect crystal's, comes from structures that the learned potential relaxed and DFT didn't. Fixed settings of the search for hops, unless a run says otherwise: BFGS relaxes the defect's forms to 0.015 eV/Å or for 150 steps, whichever comes first. Each hop is first relaxed halfway along, in up to 5 of the roomiest ways past the atoms in between. Only hops that may bear on a barrier, and a few more, get a band, by one of those ways. Another way gets one only if its middle lies below that band's top, so a lower way can be missed. A band starts with 5 to 9 images between its ends, and has springs of 1 eV/Å² and the improved tangent. FIRE moves it to 0.3 eV/Å or for 25 steps, and then, with its top image climbing and looser limits for the others, to 0.04 eV/Å or for 80 steps. A band that passes a resting place is split there. A top image that hasn't settled is then moved on its own, by BFGS. A hop is given up if its ends relax to other places, if over 0.12 eV/Å is left on its top image, or if an atom jumps over 2.2 Å between images. In a larger cell BFGS relaxes each form and saddle to 0.01 eV/Å or for 110 steps, with a saddle kept from moving along its band. Any band still running 120 minutes into the search is stopped, and so is any relaxation at 180 minutes. Within one search, any second potential only recalculates the energies, with no atom moved, and its figures aren't given here."]}, "run_times": {"this_calculation": ["The learned potential PET-MAD, relaxations and nudged elastic bands for an interstitial's hops, then single points of the smaller cell in PET-OMat (81 atoms, at least 8 paths, minima and saddles relaxed again with 321 atoms): 2.1 h on 16 vCPUs (AMD EPYC).", "The learned potential PET-OMat, relaxations and nudged elastic bands for an interstitial's hops, then single points of the smaller cell in PET-MAD (81 atoms, at least 9 paths, minima and saddles relaxed again with 321 atoms): 14 min on 16 vCPUs (Intel Xeon).", "Together these used 37 vCPU-hours."]}}